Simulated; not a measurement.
{"material": "HfOs on Si(110)", "family": "metallic compounds on silicon and germanium", "design": {"semiconductor": "Si", "face": "(110)", "contact": "HfOs"}, "name": "HfOs on Si(110)", "semiconductor": "Si", "semiconductor_face": "(110)", "contact": "HfOs", "contact_structure": "relaxed from COD 1523505", "contact_space_group": "Pm-3m", "spin": "none, so any magnetic order is left out", "terminating_element": null, "segregated_element": null, "method": "Periodic cells of alternating semiconductor and contact, each with two interfaces and its own orientation of the contact, which takes the strain. The learned potential PET-MAD chose each cell's endings and arrangement. Our DFT code then relaxed all but the semiconductor's middle in r²SCAN (PAW, 480 eV). A barrier joins r²SCAN's Fermi level to the bulk's HSE06 band edges through the electrostatic potential in that middle, with spin–orbit coupling in the valence edge. It and the interface energy are means of the cell's two interfaces. The interface energy is against the bulk semiconductor and the strained contact, whose strain energy is the learned potential's, at the chemical potentials given, which are in the middle of any range that is left free, and against the pure element for any added atoms. That with no reservoir has each cell at the potentials that favour it least, of those that the two crystals allow. A relaxation has settled once its forces are under 0.12 eV/Å and the next step promises under 0.03 eV, or once they are under 0.35 eV/Å and two steps have gained under 0.03 eV.", "check_against_measurements": {"summary": "This method failed its comparison with measurements on such contacts. Against published barriers of 12 compound contacts on Si and Ge, half of them sputtered nitrides and most with one reading, it was 0.30 eV off (root mean square). The difference between two contacts was 0.36 eV off, which is worse than the 0.26 eV of predicting none, and had the right sign in only 7 of 18 pairs that differ by 0.2 eV or more. Three of the nitrides, including the worst miss, had an amorphous layer at the interface, which the calculation lacks, but it fails without them too. SiGe and interface energies are unchecked. So these values are this method's, and aren't known to be a real contact's.", "properties": {}}, "notes": ["every interface is clean and at 0 K; the search lets the outer 3 to 4 Å of each crystal mix, which for a reactive metal can take up most or all of the contact, as that may be only 11 Å thick", "the search is short and can miss the lowest arrangement, and the barriers have no image lowering or band bending", "the k-mesh is shifted to leave out the zone's centre, so states at a band's very edge aren't sampled; a negative barrier means that the Fermi level lies in the band, and its size is rough", "VASP supplied the band edges' small steps from the k-mesh to the true extrema, and the spin–orbit shift"], "caution": "Some of these results are doubtful; see the notes after them.", "electron_barrier_eV": 0.3, "hole_barrier_eV": 0.82, "hse06_band_gap_eV": 1.12, "interface_energy_J_per_m2": 1.08, "interface_energy_with_no_reservoir_J_per_m2": 1.37, "values_are": "means over the cells", "cells_without_a_result": 0, "barrier_standard_error_eV": 0.08, "barrier_standard_error_is": "from the 0.14 eV by which such a contact's cells usually scatter", "chemical_potentials_against_the_elements_eV": {"Si": 0.0, "Hf": -0.77, "Os": -0.77}, "cells": [{"contact_face": "(110)", "contact_strains_percent": [2.7, 2.7], "area_angstrom2": 62.8, "formula": "Hf24Os24Si78", "electron_barrier_eV": 0.27, "hole_barrier_eV": 0.85, "interface_energy_J_per_m2": 1.09, "k_mesh": [4, 4, 1], "largest_force_eV_per_angstrom": 0.057, "relaxation_settled": true, "thickest_mixed_layer_angstrom": 0.0, "contact_atoms": 48, "contact_atoms_over_3.6_angstrom_from_the_semiconductors": 32, "structure_from_the_learned_potential": {"lattice_angstrom": [[3.846, 5.44, 0.0], [-7.693, 5.44, 0.0], [1.896, 1.346, 38.478]], "species": ["Hf", "Hf", "Hf", "Hf", "Os", "Os", "Os", "Os", "Os", "Hf", "Hf", "Os", "Os", "Os", "Hf", "Hf", "Si", "Si", "Si", "Si", "Si", "Si", "Si", "Si", "Si", "Si", "Si", "Si", "Si", "Si", "Si", "Si", "Si", "Si", "Si", "Si", "Si", "Si", "Si", "Si", "Si", "Si", "Si", "Si", "Si", "Si", "Si", "Si", "Si", "Si", "Si", "Si", "Si", "Si", "Si", "Si", "Si", "Si", "Si", "Si", "Si", "Si", "Si", "Si", "Si", "Si", "Si", "Si", "Si", "Si", "Si", "Si", "Si", "Si", "Si", "Si", "Si", "Si", "Si", "Si", "Si", "Si", "Si", "Si", "Si", "Si", "Si", "Si", "Si", "Si", "Si", "Si", "Si", "Si", "Hf", "Hf", "Os", "Os", "Os", "Hf", "Hf", "Os", "Os", "Os", "Os", "Os", "Hf", "Hf", "Hf", "Hf", "Os", "Os", "Os", "Os", "Hf", "Hf", "Hf", "Hf", "Os", "Os", "Os", "Os", "Hf", "Hf", "Hf", "Hf"], "cartesian_positions_angstrom": [[-3.837, 4.776, -15.919], [-1.898, 7.487, -15.919], [1.941, 4.776, -15.846], [0.016, 2.047, -15.845], [-4.802, 7.448, -15.848], [-0.936, 4.812, -15.847], [-6.705, 4.769, -15.822], [0.97, 7.492, -15.819], [0.976, 3.411, -13.707], [-3.864, 8.778, -13.653], [-1.872, 3.482, -13.648], [-2.869, 6.135, -13.615], [-4.792, 3.415, -13.611], [-0.944, 0.688, -13.51], [-5.79, 6.105, -13.509], [0.051, 6.16, -13.504], [-3.638, 4.621, -11.888], [-2.111, 7.659, -11.884], [-1.576, 2.022, -11.536], [-4.155, 10.215, -11.534], [-0.101, 3.91, -11.507], [2.039, 2.912, -11.507], [-1.929, 6.831, -9.676], [-3.819, 5.43, -9.673], [-5.685, 6.874, -9.652], [-0.069, 5.379, -9.648], [1.871, 6.69, -9.43], [0.071, 0.12, -9.427], [-1.9, 8.148, -7.718], [-3.856, 4.1, -7.722], [1.956, 2.758, -7.704], [-0.019, 4.05, -7.705], [-1.961, 2.737, -7.642], [-3.796, 9.51, -7.641], [-1.913, 6.793, -5.78], [-5.758, 6.821, -5.78], [-1.932, 1.346, -5.751], [-3.849, 5.449, -5.78], [0.016, 0.017, -5.749], [-0.004, 5.422, -5.779], [-3.846, 4.08, -3.846], [-3.846, 9.519, -3.846], [0.0, 4.08, -3.846], [-1.923, 8.159, -3.846], [1.923, 2.72, -3.846], [-1.923, 2.72, -3.846], [-1.923, 6.8, -1.923], [-5.77, 6.8, -1.923], [-1.923, 1.36, -1.923], [-3.846, 5.44, -1.923], [0.0, 0.0, -1.923], [0.0, 5.44, -1.923], [-3.846, 4.08, 0.0], [-3.846, 9.519, 0.0], [0.0, 4.08, 0.0], [-1.923, 8.159, 0.0], [1.923, 2.72, 0.0], [-1.923, 2.72, 0.0], [-1.923, 6.8, 1.923], [-5.77, 6.8, 1.923], [-1.923, 1.36, 1.923], [-3.846, 5.44, 1.923], [0.0, 0.0, 1.923], [0.0, 5.44, 1.923], [-3.846, 4.08, 3.846], [-3.846, 9.519, 3.846], [0.0, 4.08, 3.846], [-1.923, 8.159, 3.846], [1.923, 2.72, 3.846], [-1.923, 2.72, 3.846], [-1.92, 6.817, 5.779], [-5.786, 6.782, 5.75], [-1.92, 1.349, 5.778], [-3.837, 5.453, 5.75], [-0.011, -0.022, 5.78], [-0.011, 5.445, 5.78], [-3.808, 4.062, 7.64], [1.871, 2.727, 7.644], [-3.88, 9.48, 7.703], [-1.904, 8.19, 7.703], [-0.024, 4.092, 7.719], [-1.912, 2.699, 7.718], [-3.792, 5.548, 9.428], [-5.84, 6.674, 9.428], [-1.853, 6.862, 9.648], [3.76, 5.36, 9.65], [0.009, 5.415, 9.672], [-1.946, 1.372, 9.671], [-3.968, 9.326, 11.506], [-1.821, 8.335, 11.505], [-4.188, 4.776, 11.536], [-5.44, 7.438, 11.538], [-2.122, 2.194, 11.88], [0.186, 4.601, 11.884], [0.031, 0.703, 13.506], [-1.964, 6.086, 13.508], [-4.81, 6.112, 13.513], [-0.965, 3.397, 13.613], [0.959, 6.116, 13.618], [-3.883, 3.321, 13.65], [1.952, 3.466, 13.65], [-2.892, 8.834, 13.705], [0.946, 2.035, 15.822], [-2.88, 4.753, 15.823], [2.889, 4.796, 15.849], [-0.977, 7.432, 15.849], [-5.774, 4.759, 15.848], [-3.854, 7.472, 15.847], [-0.013, 4.759, 15.922], [-1.921, 2.03, 15.921], [-4.817, 6.114, 18.114], [-0.969, 3.395, 18.124], [-2.894, 8.834, 18.115], [0.954, 6.115, 18.13], [-3.865, 3.4, 18.118], [0.006, 0.671, 18.116], [-1.943, 6.122, 18.113], [1.927, 3.391, 18.12], [-2.894, 4.755, 20.358], [0.952, 2.036, 20.367], [-0.972, 7.475, 20.352], [2.875, 4.756, 20.367], [-1.919, 2.031, 20.368], [-5.79, 4.762, 20.361], [0.003, 4.753, 20.364], [-3.868, 7.482, 20.365]]}, "structure_relaxed_in_r2scan": {"lattice_angstrom": [[3.846, 5.44, 0.0], [-7.693, 5.44, 0.0], [1.905, 1.347, 38.463]], "species": ["Hf", "Hf", "Hf", "Hf", "Os", "Os", "Os", "Os", "Os", "Hf", "Hf", "Os", "Os", "Os", "Hf", "Hf", "Si", "Si", "Si", "Si", "Si", "Si", "Si", "Si", "Si", "Si", "Si", "Si", "Si", "Si", "Si", "Si", "Si", "Si", "Si", "Si", "Si", "Si", "Si", "Si", "Si", "Si", "Si", "Si", "Si", "Si", "Si", "Si", "Si", "Si", "Si", "Si", "Si", "Si", "Si", "Si", "Si", "Si", "Si", "Si", "Si", "Si", "Si", "Si", "Si", "Si", "Si", "Si", "Si", "Si", "Si", "Si", "Si", "Si", "Si", "Si", "Si", "Si", "Si", "Si", "Si", "Si", "Si", "Si", "Si", "Si", "Si", "Si", "Si", "Si", "Si", "Si", "Si", "Si", "Hf", "Hf", "Os", "Os", "Os", "Hf", "Hf", "Os", "Os", "Os", "Os", "Os", "Hf", "Hf", "Hf", "Hf", "Os", "Os", "Os", "Os", "Hf", "Hf", "Hf", "Hf", "Os", "Os", "Os", "Os", "Hf", "Hf", "Hf", "Hf"], "cartesian_positions_angstrom": [[-3.836, 4.777, -15.909], [-1.91, 7.478, -15.911], [1.933, 4.775, -15.841], [0.013, 2.036, -15.846], [-4.818, 7.442, -15.844], [-0.931, 4.81, -15.845], [-6.719, 4.774, -15.835], [0.971, 7.478, -15.833], [0.967, 3.407, -13.715], [-3.885, 8.784, -13.655], [-1.865, 3.465, -13.655], [-2.871, 6.127, -13.615], [-4.794, 3.41, -13.676], [-0.95, 0.685, -13.535], [-5.78, 6.099, -13.51], [0.031, 6.154, -13.506], [-3.601, 4.495, -11.89], [-2.154, 7.77, -11.887], [-1.542, 2.07, -11.503], [-4.205, 10.172, -11.503], [-0.069, 3.905, -11.48], [2.009, 2.902, -11.482], [-1.932, 6.838, -9.702], [-3.82, 5.411, -9.699], [-5.694, 6.842, -9.65], [-0.063, 5.402, -9.647], [1.881, 6.711, -9.413], [0.055, 0.092, -9.411], [-1.902, 8.141, -7.724], [-3.856, 4.101, -7.725], [1.949, 2.74, -7.713], [-0.014, 4.06, -7.712], [-1.958, 2.746, -7.625], [-3.801, 9.495, -7.624], [-1.911, 6.792, -5.785], [-5.763, 6.82, -5.78], [-1.93, 1.348, -5.747], [-3.853, 5.447, -5.786], [0.014, 0.012, -5.746], [-0.0, 5.421, -5.779], [-3.846, 4.08, -3.846], [-3.846, 9.519, -3.846], [0.0, 4.08, -3.846], [-1.923, 8.159, -3.846], [1.923, 2.72, -3.846], [-1.923, 2.72, -3.846], [-1.923, 6.8, -1.923], [-5.77, 6.8, -1.923], [-1.923, 1.36, -1.923], [-3.846, 5.44, -1.923], [0.0, 0.0, -1.923], [0.0, 5.44, -1.923], [-3.846, 4.08, 0.0], [-3.846, 9.519, 0.0], [0.0, 4.08, 0.0], [-1.923, 8.159, 0.0], [1.923, 2.72, 0.0], [-1.923, 2.72, 0.0], [-1.923, 6.8, 1.923], [-5.77, 6.8, 1.923], [-1.923, 1.36, 1.923], [-3.846, 5.44, 1.923], [0.0, 0.0, 1.923], [0.0, 5.44, 1.923], [-3.846, 4.08, 3.846], [-3.846, 9.519, 3.846], [0.0, 4.08, 3.846], [-1.923, 8.159, 3.846], [1.923, 2.72, 3.846], [-1.923, 2.72, 3.846], [-1.92, 6.818, 5.779], [-5.781, 6.786, 5.746], [-1.916, 1.351, 5.785], [-3.837, 5.45, 5.748], [-0.005, -0.021, 5.78], [-0.01, 5.445, 5.787], [-3.808, 4.052, 7.626], [1.881, 2.742, 7.626], [-3.868, 9.496, 7.712], [-1.906, 8.177, 7.713], [-0.018, 4.096, 7.725], [-1.91, 2.696, 7.725], [-3.801, 5.526, 9.414], [-5.822, 6.705, 9.413], [-1.858, 6.838, 9.648], [3.774, 5.394, 9.649], [0.012, 5.403, 9.7], [-1.944, 1.387, 9.699], [-3.93, 9.336, 11.483], [-1.85, 8.335, 11.482], [-4.227, 4.732, 11.506], [-5.397, 7.497, 11.507], [-2.16, 2.299, 11.892], [0.228, 4.486, 11.89], [0.015, 0.7, 13.512], [-1.949, 6.087, 13.508], [-4.814, 6.114, 13.539], [-0.968, 3.39, 13.675], [0.955, 6.115, 13.619], [-3.898, 3.335, 13.656], [1.963, 3.457, 13.654], [-2.888, 8.834, 13.715], [0.954, 2.027, 15.836], [-2.889, 4.763, 15.834], [2.9, 4.798, 15.845], [-0.988, 7.43, 15.846], [-5.778, 4.764, 15.847], [-3.851, 7.466, 15.843], [-0.008, 4.763, 15.912], [-1.928, 2.025, 15.91], [-4.814, 6.11, 18.114], [-0.97, 3.398, 18.115], [-2.892, 8.834, 18.107], [0.955, 6.114, 18.125], [-3.863, 3.401, 18.102], [0.005, 0.672, 18.106], [-1.945, 6.12, 18.103], [1.929, 3.383, 18.104], [-2.89, 4.75, 20.349], [0.954, 2.038, 20.349], [-0.968, 7.474, 20.338], [2.878, 4.754, 20.356], [-1.915, 2.028, 20.36], [-5.789, 4.765, 20.358], [0.003, 4.747, 20.361], [-3.865, 7.476, 20.357]]}}, {"contact_face": "(100)", "contact_strains_percent": [2.7, -3.2], "area_angstrom2": 62.8, "formula": "Hf30Os24Si72", "electron_barrier_eV": 0.27, "hole_barrier_eV": 0.85, "interface_energy_J_per_m2": 1.14, "rough_electron_barriers_at_the_semiconductors_upper_and_lower_faces_from_the_field_in_its_middle_eV": [0.21, 0.32], "depth_of_the_deepest_atom_whose_bonding_differs_from_the_bulks_angstrom": 3.8, "k_mesh": [4, 4, 1], "largest_force_eV_per_angstrom": 0.1, "relaxation_settled": true, "thickest_mixed_layer_angstrom": 1.7, "contact_atoms": 54, "contact_atoms_over_3.6_angstrom_from_the_semiconductors": 33, "structure_from_the_learned_potential": {"lattice_angstrom": [[3.846, 5.44, 0.0], [-7.693, 5.44, 0.0], [0.619, 1.226, 37.124]], "species": ["Hf", "Hf", "Hf", "Hf", "Hf", "Hf", "Os", "Os", "Os", "Os", "Os", "Os", "Si", "Hf", "Hf", "Hf", "Hf", "Hf", "Si", "Si", "Si", "Si", "Si", "Si", "Si", "Si", "Si", "Si", "Si", "Si", "Si", "Si", "Si", "Si", "Si", "Si", "Si", "Si", "Si", "Si", "Si", "Si", "Si", "Si", "Si", "Si", "Si", "Si", "Si", "Si", "Si", "Si", "Si", "Si", "Si", "Si", "Si", "Si", "Si", "Si", "Si", "Si", "Si", "Si", "Si", "Si", "Si", "Si", "Si", "Si", "Si", "Si", "Si", "Si", "Si", "Si", "Si", "Si", "Si", "Si", "Si", "Hf", "Si", "Si", "Si", "Si", "Si", "Si", "Si", "Si", "Hf", "Hf", "Hf", "Hf", "Hf", "Hf", "Os", "Os", "Os", "Os", "Os", "Os", "Hf", "Hf", "Hf", "Hf", "Hf", "Hf", "Os", "Os", "Os", "Os", "Os", "Os", "Hf", "Hf", "Hf", "Hf", "Hf", "Hf", "Os", "Os", "Os", "Os", "Os", "Os"], "cartesian_positions_angstrom": [[-1.578, 4.904, -15.522], [2.94, 5.825, -15.402], [0.348, 7.628, -15.411], [-2.219, 9.462, -15.402], [-4.154, 6.734, -15.395], [1.002, 3.092, -15.382], [0.668, 5.356, -13.847], [-1.901, 7.159, -13.841], [-3.786, 4.459, -13.788], [-1.289, 2.676, -13.76], [-6.358, 6.28, -13.669], [-4.446, 9.004, -13.665], [-1.566, 4.952, -12.727], [2.941, 5.915, -12.165], [-2.142, 9.383, -12.13], [-3.953, 6.688, -12.053], [0.868, 3.328, -12.025], [-0.034, 6.981, -11.779], [-3.481, 4.129, -11.294], [-1.545, 2.906, -11.119], [-4.475, 9.002, -10.93], [-5.824, 7.009, -9.794], [-0.029, 5.159, -9.774], [-1.896, 6.932, -9.734], [-3.761, 10.843, -9.559], [-3.854, 5.601, -9.496], [1.865, 6.618, -9.492], [-1.898, 8.157, -7.723], [-5.769, 8.161, -7.714], [-1.917, 2.726, -7.7], [0.006, 4.078, -7.7], [-3.849, 4.1, -7.676], [-3.831, 9.49, -7.65], [-1.91, 6.81, -5.781], [-5.764, 6.803, -5.78], [-1.93, 1.363, -5.77], [-3.835, 5.456, -5.756], [0.002, 0.013, -5.757], [-0.003, 5.441, -5.774], [-3.846, 4.08, -3.846], [-3.846, 9.519, -3.846], [0.0, 4.08, -3.846], [-1.923, 8.159, -3.846], [1.923, 2.72, -3.846], [-1.923, 2.72, -3.846], [-1.923, 6.8, -1.923], [-5.77, 6.8, -1.923], [-1.923, 1.36, -1.923], [-3.846, 5.44, -1.923], [0.0, 0.0, -1.923], [0.0, 5.44, -1.923], [-3.846, 4.08, 0.0], [-3.846, 9.519, 0.0], [0.0, 4.08, 0.0], [-1.923, 8.159, 0.0], [1.923, 2.72, 0.0], [-1.923, 2.72, 0.0], [-1.923, 6.8, 1.923], [-5.77, 6.8, 1.923], [-1.923, 1.36, 1.923], [-3.846, 5.44, 1.923], [0.0, 0.0, 1.923], [0.0, 5.44, 1.923], [-3.846, 4.08, 3.846], [-3.846, 9.519, 3.846], [0.0, 4.08, 3.846], [-1.923, 8.159, 3.846], [1.923, 2.72, 3.846], [-1.923, 2.72, 3.846], [-1.932, 6.799, 5.726], [-5.768, 6.796, 5.83], [-1.925, 1.35, 5.759], [-3.834, 5.422, 5.805], [-0.011, 0.001, 5.783], [-0.01, 5.455, 5.726], [-1.934, 8.19, 7.608], [-0.033, 4.056, 7.592], [1.888, 2.75, 7.777], [-3.772, 4.008, 7.719], [-3.892, 9.523, 7.709], [-1.875, 2.614, 7.727], [-5.772, 5.695, 8.754], [-1.972, 6.713, 9.399], [0.083, 5.512, 9.399], [1.939, 6.869, 9.788], [-3.498, 4.991, 9.934], [-4.078, 10.355, 10.08], [-5.911, 7.748, 10.371], [-0.523, 3.716, 10.766], [-1.241, 8.504, 10.737], [-5.47, 5.337, 11.869], [-3.598, 7.966, 11.886], [-0.983, 6.112, 11.965], [-2.821, 3.325, 11.95], [1.711, 4.428, 11.996], [-0.307, 1.492, 12.016], [-1.291, 8.406, 13.498], [-3.192, 5.698, 13.527], [-0.594, 3.864, 13.541], [-5.742, 7.518, 13.591], [1.288, 6.569, 13.624], [-3.822, 10.195, 13.63], [-5.424, 5.228, 15.201], [-3.508, 7.944, 15.21], [-2.876, 3.414, 15.206], [-0.963, 6.137, 15.211], [1.616, 4.325, 15.251], [-0.298, 1.606, 15.252], [-5.752, 7.493, 16.837], [-3.198, 5.677, 16.82], [-0.63, 3.864, 16.83], [-3.825, 10.212, 16.845], [-1.271, 8.404, 16.812], [1.294, 6.589, 16.837], [-5.438, 5.231, 18.462], [-2.877, 3.413, 18.451], [-0.306, 1.601, 18.477], [-3.516, 7.952, 18.465], [-0.952, 6.137, 18.433], [1.619, 4.326, 18.48], [-5.752, 7.502, 20.102], [-3.207, 5.676, 20.083], [-0.632, 3.859, 20.086], [-3.834, 10.218, 20.113], [-1.277, 8.408, 20.072], [1.302, 6.588, 20.082]]}, "structure_relaxed_in_r2scan": {"lattice_angstrom": [[3.846, 5.44, 0.0], [-7.693, 5.44, 0.0], [0.72, 1.128, 37.097]], "species": ["Hf", "Hf", "Hf", "Hf", "Hf", "Hf", "Os", "Os", "Os", "Os", "Os", "Os", "Si", "Hf", "Hf", "Hf", "Hf", "Hf", "Si", "Si", "Si", "Si", "Si", "Si", "Si", "Si", "Si", "Si", "Si", "Si", "Si", "Si", "Si", "Si", "Si", "Si", "Si", "Si", "Si", "Si", "Si", "Si", "Si", "Si", "Si", "Si", "Si", "Si", "Si", "Si", "Si", "Si", "Si", "Si", "Si", "Si", "Si", "Si", "Si", "Si", "Si", "Si", "Si", "Si", "Si", "Si", "Si", "Si", "Si", "Si", "Si", "Si", "Si", "Si", "Si", "Si", "Si", "Si", "Si", "Si", "Si", "Hf", "Si", "Si", "Si", "Si", "Si", "Si", "Si", "Si", "Hf", "Hf", "Hf", "Hf", "Hf", "Hf", "Os", "Os", "Os", "Os", "Os", "Os", "Hf", "Hf", "Hf", "Hf", "Hf", "Hf", "Os", "Os", "Os", "Os", "Os", "Os", "Hf", "Hf", "Hf", "Hf", "Hf", "Hf", "Os", "Os", "Os", "Os", "Os", "Os"], "cartesian_positions_angstrom": [[-1.532, 4.99, -15.457], [2.962, 5.905, -15.339], [0.393, 7.716, -15.326], [-2.178, 9.541, -15.346], [-4.113, 6.808, -15.33], [1.034, 3.157, -15.3], [0.695, 5.414, -13.797], [-1.867, 7.255, -13.802], [-3.734, 4.57, -13.754], [-1.246, 2.78, -13.707], [-6.336, 6.339, -13.636], [-4.406, 9.08, -13.614], [-1.542, 5.042, -12.693], [2.965, 5.988, -12.116], [-2.108, 9.443, -12.1], [-3.894, 6.771, -11.976], [0.901, 3.412, -11.931], [-0.058, 6.988, -11.657], [-3.471, 4.128, -11.264], [-1.536, 2.936, -11.04], [-4.427, 9.072, -10.851], [-5.824, 7.031, -9.855], [-0.108, 5.131, -9.724], [-1.927, 6.905, -9.73], [-3.752, 10.908, -9.539], [-3.884, 5.587, -9.469], [1.826, 6.587, -9.486], [-1.929, 8.141, -7.724], [-5.758, 8.15, -7.74], [-1.917, 2.711, -7.701], [0.01, 4.062, -7.667], [-3.869, 4.076, -7.664], [-3.842, 9.512, -7.652], [-1.923, 6.808, -5.778], [-5.761, 6.812, -5.788], [-1.936, 1.363, -5.762], [-3.845, 5.444, -5.755], [0.004, 0.019, -5.753], [-0.009, 5.44, -5.766], [-3.846, 4.08, -3.846], [-3.846, 9.519, -3.846], [0.0, 4.08, -3.846], [-1.923, 8.159, -3.846], [1.923, 2.72, -3.846], [-1.923, 2.72, -3.846], [-1.923, 6.8, -1.923], [-5.77, 6.8, -1.923], [-1.923, 1.36, -1.923], [-3.846, 5.44, -1.923], [0.0, 0.0, -1.923], [0.0, 5.44, -1.923], [-3.846, 4.08, 0.0], [-3.846, 9.519, 0.0], [0.0, 4.08, 0.0], [-1.923, 8.159, 0.0], [1.923, 2.72, 0.0], [-1.923, 2.72, 0.0], [-1.923, 6.8, 1.923], [-5.77, 6.8, 1.923], [-1.923, 1.36, 1.923], [-3.846, 5.44, 1.923], [0.0, 0.0, 1.923], [0.0, 5.44, 1.923], [-3.846, 4.08, 3.846], [-3.846, 9.519, 3.846], [0.0, 4.08, 3.846], [-1.923, 8.159, 3.846], [1.923, 2.72, 3.846], [-1.923, 2.72, 3.846], [-1.929, 6.809, 5.754], [-5.791, 6.785, 5.776], [-1.918, 1.371, 5.777], [-3.856, 5.444, 5.797], [-0.021, -0.025, 5.785], [0.008, 5.456, 5.752], [-1.932, 8.175, 7.689], [0.041, 4.044, 7.63], [1.869, 2.558, 7.794], [-3.809, 4.095, 7.764], [-3.966, 9.453, 7.696], [-1.9, 2.727, 7.704], [-5.932, 5.578, 9.083], [-1.864, 6.656, 9.464], [0.262, 5.502, 9.452], [1.936, 7.089, 9.784], [-3.435, 5.022, 10.013], [-4.458, 10.46, 9.919], [-5.669, 7.655, 10.617], [-0.4, 3.71, 10.79], [-1.097, 8.525, 10.69], [-5.229, 5.299, 12.04], [-3.398, 8.028, 11.982], [-0.839, 6.112, 11.993], [-2.681, 3.286, 11.968], [1.817, 4.395, 12.073], [-0.166, 1.402, 11.936], [-1.14, 8.384, 13.601], [-3.028, 5.711, 13.608], [-0.469, 3.844, 13.608], [-5.613, 7.495, 13.642], [1.423, 6.553, 13.655], [-3.689, 10.185, 13.69], [-5.283, 5.217, 15.254], [-3.371, 7.934, 15.264], [-2.731, 3.398, 15.229], [-0.815, 6.117, 15.233], [1.748, 4.306, 15.286], [-0.163, 1.59, 15.244], [-5.617, 7.48, 16.884], [-3.053, 5.667, 16.876], [-0.494, 3.848, 16.871], [-3.686, 10.206, 16.896], [-1.127, 8.394, 16.862], [1.433, 6.575, 16.878], [-5.299, 5.216, 18.498], [-2.736, 3.399, 18.492], [-0.172, 1.586, 18.498], [-3.378, 7.94, 18.504], [-0.809, 6.126, 18.466], [1.756, 4.312, 18.516], [-5.623, 7.485, 20.137], [-3.066, 5.666, 20.112], [-0.491, 3.848, 20.118], [-3.7, 10.205, 20.154], [-1.135, 8.398, 20.103], [1.441, 6.576, 20.11]]}}, {"contact_face": "(110)", "contact_strains_percent": [-3.2, -3.2], "area_angstrom2": 41.8, "formula": "Hf19Os17Si49", "electron_barrier_eV": 0.36, "hole_barrier_eV": 0.76, "interface_energy_J_per_m2": 1.0, "depth_of_the_deepest_atom_whose_bonding_differs_from_the_bulks_angstrom": 3.7, "k_mesh": [6, 4, 1], "largest_force_eV_per_angstrom": 0.078, "relaxation_settled": true, "thickest_mixed_layer_angstrom": 2.4, "contact_atoms": 36, "contact_atoms_over_3.6_angstrom_from_the_semiconductors": 18, "structure_from_the_learned_potential": {"lattice_angstrom": [[0.0, 5.44, 0.0], [-7.693, 0.0, 0.0], [-0.844, -0.994, 37.13]], "species": ["Hf", "Hf", "Os", "Hf", "Os", "Os", "Si", "Si", "Os", "Os", "Hf", "Hf", "Hf", "Si", "Si", "Si", "Si", "Si", "Si", "Si", "Si", "Si", "Si", "Si", "Si", "Si", "Si", "Si", "Si", "Si", "Si", "Si", "Si", "Si", "Si", "Si", "Si", "Si", "Si", "Si", "Si", "Si", "Si", "Si", "Si", "Si", "Si", "Si", "Si", "Si", "Si", "Si", "Si", "Si", "Si", "Si", "Si", "Hf", "Si", "Si", "Si", "Hf", "Hf", "Hf", "Os", "Os", "Os", "Os", "Os", "Os", "Hf", "Hf", "Hf", "Os", "Os", "Os", "Hf", "Hf", "Hf", "Os", "Os", "Os", "Hf", "Hf", "Hf"], "cartesian_positions_angstrom": [[-1.402, 3.484, -14.362], [-3.989, 1.686, -14.273], [-1.439, 0.766, -14.277], [-6.548, 5.271, -14.141], [-3.978, 4.395, -14.242], [-6.55, 2.559, -14.094], [-2.71, 5.264, -12.326], [-0.171, 3.794, -11.992], [-2.578, 2.658, -12.08], [-5.02, 0.812, -11.924], [-5.146, 3.543, -11.705], [-0.184, 1.098, -11.687], [-1.919, 4.125, -9.861], [-2.469, 1.37, -10.052], [-4.313, 5.37, -9.628], [-5.946, 1.589, -9.718], [-0.28, 0.663, -8.928], [-5.67, 2.805, -7.738], [-1.589, 2.376, -7.826], [-3.735, 4.1, -7.716], [-7.632, 4.106, -7.672], [-5.776, 1.38, -5.816], [-1.937, 1.344, -5.748], [-3.853, 0.003, -5.787], [-0.013, -0.003, -5.74], [-3.846, 4.08, -3.846], [0.0, 4.08, -3.846], [-1.923, 2.72, -3.846], [-5.77, 2.72, -3.846], [-1.923, 1.36, -1.923], [-5.77, 1.36, -1.923], [0.0, 0.0, -1.923], [-3.846, 0.0, -1.923], [0.0, 4.08, 0.0], [-3.846, 4.08, 0.0], [-5.77, 2.72, 0.0], [-1.923, 2.72, 0.0], [-5.77, 1.36, 1.923], [-1.923, 1.36, 1.923], [-3.846, 0.0, 1.923], [0.0, 0.0, 1.923], [-3.846, 4.08, 3.846], [0.0, 4.08, 3.846], [-1.923, 2.72, 3.846], [-5.77, 2.72, 3.846], [-1.924, 1.362, 5.778], [-5.773, 1.344, 5.758], [-0.007, -0.006, 5.779], [-3.851, 0.011, 5.759], [-7.656, 4.003, 7.675], [-1.973, 2.786, 7.676], [-3.895, 4.112, 7.681], [-5.734, 2.677, 7.684], [-7.663, 0.084, 9.448], [-1.97, 1.268, 9.456], [-3.887, 5.38, 9.656], [-5.745, 1.405, 9.658], [-0.973, 3.398, 10.853], [-6.16, 2.651, 11.613], [-3.477, 4.135, 11.614], [-0.966, 0.668, 11.665], [-4.818, 0.674, 13.364], [-7.356, 4.329, 13.467], [-2.28, 2.459, 13.465], [-4.819, 3.394, 13.502], [-7.386, 1.606, 13.499], [-2.252, 5.185, 13.5], [-6.093, 5.214, 15.773], [-3.548, 1.578, 15.772], [-0.973, 3.396, 15.789], [-3.536, 4.306, 15.853], [-6.105, 2.489, 15.857], [-0.972, 0.676, 15.871], [-7.385, 1.584, 18.188], [-4.828, 3.4, 18.175], [-2.258, 5.213, 18.18], [-7.384, 4.304, 18.192], [-4.826, 0.683, 18.174], [-2.256, 2.492, 18.177], [-6.114, 5.205, 20.562], [-3.545, 1.59, 20.507], [-0.97, 3.405, 20.528], [-6.118, 2.493, 20.549], [-3.549, 4.314, 20.494], [-0.956, 0.674, 20.534]]}, "structure_relaxed_in_r2scan": {"lattice_angstrom": [[0.0, 5.44, 0.0], [-7.693, 0.0, 0.0], [-0.867, -0.975, 37.195]], "species": ["Hf", "Hf", "Os", "Hf", "Os", "Os", "Si", "Si", "Os", "Os", "Hf", "Hf", "Hf", "Si", "Si", "Si", "Si", "Si", "Si", "Si", "Si", "Si", "Si", "Si", "Si", "Si", "Si", "Si", "Si", "Si", "Si", "Si", "Si", "Si", "Si", "Si", "Si", "Si", "Si", "Si", "Si", "Si", "Si", "Si", "Si", "Si", "Si", "Si", "Si", "Si", "Si", "Si", "Si", "Si", "Si", "Si", "Si", "Hf", "Si", "Si", "Si", "Hf", "Hf", "Hf", "Os", "Os", "Os", "Os", "Os", "Os", "Hf", "Hf", "Hf", "Os", "Os", "Os", "Hf", "Hf", "Hf", "Os", "Os", "Os", "Hf", "Hf", "Hf"], "cartesian_positions_angstrom": [[-1.36, 3.451, -14.319], [-3.944, 1.658, -14.251], [-1.386, 0.724, -14.277], [-6.514, 5.244, -14.141], [-3.937, 4.369, -14.242], [-6.51, 2.536, -14.147], [-2.677, 5.269, -12.305], [-0.122, 3.755, -11.937], [-2.553, 2.634, -12.051], [-5.021, 0.783, -11.9], [-5.091, 3.513, -11.726], [-0.205, 1.037, -11.689], [-1.899, 4.143, -9.893], [-2.441, 1.394, -10.0], [-4.28, 5.433, -9.621], [-5.966, 1.62, -9.752], [-0.286, 0.68, -8.918], [-5.698, 2.8, -7.742], [-1.651, 2.409, -7.825], [-3.766, 4.096, -7.728], [-7.664, 4.099, -7.674], [-5.786, 1.384, -5.814], [-1.954, 1.347, -5.75], [-3.87, -0.0, -5.786], [-0.023, 0.001, -5.743], [-3.846, 4.08, -3.846], [0.0, 4.08, -3.846], [-1.923, 2.72, -3.846], [-5.77, 2.72, -3.846], [-1.923, 1.36, -1.923], [-5.77, 1.36, -1.923], [0.0, 0.0, -1.923], [-3.846, 0.0, -1.923], [0.0, 4.08, 0.0], [-3.846, 4.08, 0.0], [-5.77, 2.72, 0.0], [-1.923, 2.72, 0.0], [-5.77, 1.36, 1.923], [-1.923, 1.36, 1.923], [-3.846, 0.0, 1.923], [0.0, 0.0, 1.923], [-3.846, 4.08, 3.846], [0.0, 4.08, 3.846], [-1.923, 2.72, 3.846], [-5.77, 2.72, 3.846], [-1.93, 1.355, 5.753], [-5.764, 1.355, 5.765], [0.004, 0.002, 5.753], [-3.856, 0.002, 5.766], [-7.654, 4.02, 7.628], [-1.967, 2.777, 7.63], [-3.884, 4.116, 7.706], [-5.738, 2.68, 7.706], [-7.681, 0.021, 9.474], [-1.941, 1.329, 9.473], [-3.85, 5.412, 9.692], [-5.777, 1.385, 9.692], [-0.97, 3.399, 10.969], [-6.186, 2.602, 11.694], [-3.447, 4.195, 11.694], [-0.972, 0.677, 11.716], [-4.817, 0.677, 13.429], [-7.355, 4.333, 13.509], [-2.279, 2.463, 13.509], [-4.817, 3.397, 13.555], [-7.386, 1.58, 13.593], [-2.248, 5.215, 13.595], [-6.092, 5.213, 15.868], [-3.542, 1.579, 15.867], [-0.97, 3.397, 15.887], [-3.535, 4.305, 15.92], [-6.1, 2.489, 15.92], [-0.968, 0.677, 15.936], [-7.378, 1.581, 18.258], [-4.82, 3.396, 18.254], [-2.252, 5.211, 18.254], [-7.378, 4.3, 18.254], [-4.822, 0.678, 18.245], [-2.252, 2.489, 18.249], [-6.101, 5.205, 20.626], [-3.539, 1.583, 20.584], [-0.962, 3.396, 20.592], [-6.108, 2.49, 20.633], [-3.537, 4.308, 20.585], [-0.949, 0.669, 20.609]]}}], "notes_on_the_results": {"notes": ["in 2 of its 3 cells the two crystals have mixed, so the interface isn't abrupt: the barrier there is that of the mixed layer found, and not of the contact's own crystal and face, and the interface energy includes the heat of that reaction, as far as this thin cell and short search let it go", "the search could add or remove atoms at the chemical potentials given, as if from a reservoir, and the interface energy includes what that gained; had the two crystals been their only source, with pure elements left over, the same cells would give 1.37 J/m², or less if those elements reacted in turn"]}, "run_times": ["structure search with the learned potential PET-MAD, 5 runs (85 to 174 atoms): 511 to 869 s each on 16 vCPUs (AMD EPYC).", "r²SCAN relaxation in our DFT code, 3 runs (85 to 126 atoms): 126 to 359 s each on 16 vCPUs (AMD EPYC, Intel Xeon).", "r²SCAN single point in our DFT code (126 atoms): 550 s on 16 vCPUs (AMD EPYC).", "r²SCAN single point in our DFT code, 2 runs (85 to 126 atoms): 106 to 223 s each on 16 vCPUs (AMD EPYC)."]}